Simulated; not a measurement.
{"formula": "Ni2Rh2GeSi", "space_group": "Pmc2_1", "property": "electric field gradients and quadrupole couplings", "method": {"name": "r²SCAN", "program": "our DFT code", "known_error": "In our tests on 74 crystals, 83 quadrupole couplings of various elements lay typically 10% from the measured ones, and within 25% four times in five, though small ones can be far off."}, "notes": ["The gradients are for atoms at rest. Vzz is the tensor's principal value of largest size. A coupling is the size of eQVzz/h, for the isotope's tabulated quadrupole moment Q (Stone, IAEA, INDC(NDS)-0833, 2021). A site's number counts its element's sites in the structure's order."], "caution": "Some of these results are doubtful; see the notes after them.", "structure": {"cell": {"a": 3.685, "b": 7.076, "c": 5.689}, "sites": [["Ni", "2a", 0, 0.2001, 0], ["Ni", "2b", 0.5, 0.3135, 0.2862], ["Rh", "2a", 0, 0.4327, 0.6131], ["Rh", "2b", 0.5, 0.077, 0.6914], ["Ge", "2a", 0, 0.1223, 0.3971], ["Si", "2b", 0.5, 0.3774, 0.895]], "relaxed_in": "r²SCAN", "starting_structure": "a guess, made by putting other elements into another crystal's structure, and relaxing or resizing it with learned potentials"}, "values": {"sites": {"Ni1": {"Vzz_1e21_V_per_m2": 1.47, "asymmetry": 0.77, "isotope": "61Ni", "quadrupole_coupling_size_MHz": 5.75, "highest_NQR_line_MHz": 3.14}, "Ni2": {"Vzz_1e21_V_per_m2": 0.93, "asymmetry": 0.12, "isotope": "61Ni", "quadrupole_coupling_size_MHz": 3.63, "highest_NQR_line_MHz": 1.82}, "Rh1": {"Vzz_1e21_V_per_m2": -3.64, "asymmetry": 0.11}, "Rh2": {"Vzz_1e21_V_per_m2": -3.25, "asymmetry": 0.69}, "Ge": {"Vzz_1e21_V_per_m2": 3.03, "asymmetry": 0.09, "Vzz_axis": "at 42° to its shortest bond (to Ni)", "isotope": "73Ge", "quadrupole_coupling_size_MHz": 14.4, "highest_NQR_line_MHz": 2.39}, "Si": {"Vzz_1e21_V_per_m2": 1.22, "asymmetry": 0.55}}}, "ground_state": {"method": "r²SCAN", "program": "our DFT code", "energy_above_hull_meV_per_atom": 2, "magnetic_order": "none"}, "notes_on_the_results": {"notes": ["Among the atoms of Ge, Vzz lies along 2 different directions.", "By Löwdin's projections, Ge's p orbital along the axis of Vzz holds 0.97 electrons, and the two across it 1.02 each on average. These counts move charge from anions to cations, so they compare only between sites with like neighbours, and to about 0.03 electron. In our tests an imbalance of under 0.2 electron followed the gradient poorly.", "The gradient at Ni1 and Ni2 is less sure than the known error says. In our repeats of gradients over 0.3 × 10²¹ V/m² that passed our other checks, our DFT code's and VASP's sizes differed by over a quarter at 17 of 48 sites of Ni and 12 of 44 of Ir, against 4% of all others.", "At Ni1, Ni2, Rh1, Rh2 and Si, a coarser mesh of k-points may change the gradient by up to a quarter, or by 0.04 × 10²¹ V/m² where it is small."]}, "run_times": {"this_property": ["Our DFT code, r²SCAN single point with electric field gradients (12 atoms, 1,248 k-points): 41 s on 16 vCPUs (AMD EPYC).", "Our DFT code, r²SCAN single point with electric field gradients (12 atoms, 600 k-points): 67 s on 4 vCPUs (AMD EPYC).", "Our DFT code, r²SCAN single point (12 atoms, 600 k-points): 1.7 min on 4 vCPUs (AMD EPYC).", "Together these used 22 vCPU-minutes."]}}